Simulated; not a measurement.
{"formula": "MgHfO3", "space_group": "R3c", "property": "barrier to an ion's migration", "of": {"ion": "O", "charge": -2, "mechanism": "vacancy", "path": "the easiest"}, "method": {"name": "r²SCAN in a supercell, on paths from nudged elastic bands in the learned potential PET-MAD", "program": "The DFT code, with UPET 0.3.1 and ASE 3.30 for the paths", "known_error": "For doubly charged ions in crystals without moments we have compared only four barriers with measurements, which plain r²SCAN missed by 0.1 to 0.3 eV, three of them too low."}, "notes": ["The barrier is the least energy, above the lowest form of one isolated vacancy, at which the hops that were found join into an endless path. The energy to make the vacancy, its binding to other defects, and zero-point motion are left out.", "The supercell has 80 atoms and repeats every 10.5 Å, with the crystal's lattice held. The vacancy is made by removing O²⁻, against a uniform background charge, so no polaron goes with it.", "The potential's own figures come from structures that the learned potential PET-MAD relaxed and DFT didn't. The potential was trained on r²SCAN, and has no notion of charge.", "Within one search, any second potential only recalculates the energies, with no atom moved, and its figures aren't given here.", "The search follows a limited number of forms and hops, and can miss a lower path.", "Fixed settings of the search for hops, unless a run says otherwise: BFGS relaxes the defect's forms to 0.015 eV/Å or for 150 steps, whichever comes first. Each hop is first relaxed halfway along, in up to 5 of the roomiest ways past the atoms in between. Only hops that may bear on a barrier, and a few more, get a band, by one of those ways. Another way gets one only if its middle lies below that band's top, so a lower way can be missed. A band starts with 5 to 9 images between its ends, and has springs of 1 eV/Å² and the improved tangent. FIRE moves it to 0.3 eV/Å or for 25 steps, and then, with its top image climbing and looser limits for the others, to 0.04 eV/Å or for 80 steps. A band that passes a resting place is split there. A top image that hasn't settled is then moved on its own, by BFGS. A hop is given up if its ends relax to other places, if over 0.12 eV/Å is left on its top image, or if an atom jumps over 2.2 Å between images. In a larger cell BFGS relaxes each form and saddle to 0.01 eV/Å or for 110 steps, with a saddle kept from moving along its unstable mode, or along its band if none is found. It counts as lost there if its fastest atom's distance to one of its 4 nearest neighbours changes by over 0.3 Å. Any band still running 120 minutes into the search is stopped, and so is any relaxation at 180 minutes.", "Fixed settings of the denser bands in PET-MAD: up to 12 hops that still have no saddle, and may decide the easiest path or the barrier that was asked for, get such bands from two starts, and keep the lower. Those have 7 to 35 images between their ends, whatever number the run has set, and springs of 5 eV/Å². FIRE moves them whole for up to 250 steps, and only then do their top images climb, by BFGS. They are given up 220 minutes into the search, and in this potential the search's other two limits on time are 180 minutes longer than usual.", "Fixed settings of DFT's correction of a hop: it takes up to 10 quasi-Newton steps, which start from the potential's force constants and move no atom over 0.2 Å. They end once the next is predicted to change the energy by under 0.02 eV, or 0.06 after the last that is allowed, and that change is added. A saddle whose first forces reach 0.15 eV/Å (rms) is also tested by a step off it, if any step is left.", "The values leave out spin–orbit coupling.", "The remaining notes are on the crystal's structure and ground state.", "The gap in r²SCAN is typically 20 to 30% too narrow, by our tests."], "caution": "Some of these results are doubtful; see the notes after them.", "structure": {"cell": {"a": 5.262, "c": 14.206}, "sites": [["Mg", "6a", 0, 0, 0], ["Hf", "6a", 0, 0, 0.2106], ["O", "18b", 0.0345, 0.3618, 0.2739]], "relaxed_in": "r²SCAN", "starting_structure": "a calculated one, made by putting other elements into a structure from the Materials Project or the Crystallography Open Database and relaxing it with the learned potential PET-OMat"}, "values": {"barrier_eV": 0.88, "path_crosses_the_crystal": "in all three directions", "hops_calculated_in_DFT": [{"between": "two O sites", "length_Å": 2.98, "direction": "along ⟨201⟩", "saddle_above_the_lowest_form_eV": 0.88}, {"between": "two O sites", "length_Å": 3.02, "saddle_above_the_lowest_form_eV": 1.23}], "neighbours_of_the_moving_ion": {"at_the_limiting_saddle": "2 Hf at 2.03 to 2.36 Å and 2 Mg at 2.19 to 2.35 Å", "nearest_other_atom_there": "O at 2.61 Å", "nearest_Hf_there_had_they_not_moved": "1.90 to 2.45 Å", "nearest_Hf_when_it_is_on_its_lattice_site": "2 at 2.03 to 2.16 Å"}, "by_the_learned_potential_alone": {"barrier_without_size_correction_eV": null, "energies_along_the_limiting_hop_without_size_correction_eV": [0.0, 0.64, 1.45, 2.07, 1.47, 0.51, 0.04], "limiting_hop_bows_by_Å": 0.5}}, "ground_state": {"method": "r²SCAN", "program": "dft", "energy_above_hull_meV_per_atom": 32, "magnetic_order": "none"}, "notes_on_the_results": {"notes": ["The path that was followed crosses the crystal along ⟨−1 1 1⟩. With other hops, which only the potential followed here and puts no higher than the limiting one, a path crosses the crystal in all three directions.", "The barrier isn't corrected for the strain between the defect and its periodic copies, which is often worth 0.1 eV. The potential's correction, from a cell of 320 atoms (15.4 Å), wasn't applied, since the potential misses r²SCAN's energy for a form or saddle here by over 0.2 eV. With the larger cell's energies, the potential's own barrier would go from 2.07 to 0.86 eV. No elastic band was run there, and its forms and saddles were only relaxed again, so one of them may have turned into another. By a sum over point charges, the charge's interaction with its copies makes the barrier too high by about 0.5 eV divided by the static permittivity, which wasn't calculated.", "On the potential's vacancy and saddle, r²SCAN found forces of 0.89 eV/Å (rms). Relaxing them in r²SCAN moved atoms by up to 0.38 Å. That took 6 steps for the vacancy and 10 steps for the saddle.", "Of 7 candidate hops, the potential has a finished band for 6. With no correction for the cell's size, it has the limiting hop's top at 2.07 eV. The lowest hops that this calculation left to the potential are one of 2.75 Å along ⟨1 −1 0⟩, with its top at 1.91 eV; one of 3.15 Å in the ab plane, at 2.92 eV; one of 2.87 Å, at 3.05 eV. Those with no finished band include one of 4.15 Å, whose roughly relaxed middle lies at 5.58 eV.", "Joining hops into one network in all three directions takes 0.88 eV, by a calculation that rests partly on structures which only the potential relaxed.", "The potential's own barrier has no value, since the top of a hop that may decide the barrier changes from 2.07 to 0.86 eV between supercells of 80 and 320 atoms. Taken as they stand, its energies give 2.07 eV in this supercell."]}, "run_times": {"this_property": ["The learned potential PET-MAD, relaxations and nudged elastic bands for a vacancy's hops, then single points of the smaller cell in PET-OMat (79 atoms, at least 6 paths, minima and saddles relaxed again with 319 atoms): 16 min on 16 vCPUs (AMD EPYC).", "The learned potential PET-MAD, finite-difference Hessian to precondition DFT's steps, 3 runs (79 atoms): 76 s to 1.7 min each on 4 vCPUs (AMD EPYC), summing to 4.3 min.", "r²SCAN single point, 22 runs (79 atoms, 1 k-point, charged cell): 15 to 78 s each on 4 vCPUs, summing to 10 min.", "Together these used 5.3 vCPU-hours."]}}